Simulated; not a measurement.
{"formula": "CaCo4P2", "space_group": "P4_2/mnm", "property": "orbital make-up of the electronic states", "method": {"name": "r²SCAN, with Löwdin's projections of the states", "program": "our DFT code", "known_error": "In our tests on 61 crystals, our DFT code and VASP agreed within 0.05 eV on a centre and 1 point on a share nine times in ten, but another choice of orbitals often changes a share by 10 to 60% of itself, and typically moves a centre by 0.1 eV, or by 0.3 for an early metal's d and 0.7 for a metal's p."}, "notes": ["Our DFT code projects the states on free atoms' orbitals, made orthogonal by Löwdin's method, and our own script averages over energy, so counts and shares are approximate.", "A shell's centre is the mean energy of the middle 80% of its filled states, over all its element's atoms, and its marks are the means around their 10% and 90% points. Its count includes its share of the bonds, so a formally empty shell has one too.", "Energies are from the Fermi level, and states are counted down to −12 eV, or −17 for P 3p. A shell may have gaps between its marks, so its centre is a mean and needn't be a level. Weight in a distant band can pull a mark far out, and the centre too.", "Densities of states are of both spins, and are converged to about 5%, except beside narrow peaks and in dips. Those at the Fermi level are averaged over about 0.1 eV, so beside a steep edge they take in its tail.", "The rest of the states lies in shells that aren't named, such as most elements' outer s, or in no orbital, as between the atoms. Most metals' empty p shells aren't projected on, so their neighbours' counts and shares take in part of that weight.", "The empty d shell of Ca is projected on for the shares, and not for the counts.", "The d shell of Ca is wide enough to take in part of the neighbours' states, so its weight at the Fermi level can be too high.", "The remaining notes are on the crystal's structure and ground state.", "r²SCAN puts the magnetic metals Cr, Fe and Co too low in energy beside many of their compounds, so one that has been made can seem unstable, most of all where that element is among its competing phases.", "r²SCAN can give a metal moments that are too large, or that the real one lacks, and can choose the wrong order."], "caution": "The crystal's structure or ground state is in some doubt; see the notes after the results.", "values": {"filled_shells": {"Co 3d": {"electrons_per_atom": 7.9, "centre_eV": -2.0, "lower_mark_eV": -4.3, "upper_mark_eV": -0.4}, "P 3p": {"electrons_per_atom": 4.0, "centre_eV": -4.56, "lower_mark_eV": -6.5, "upper_mark_eV": -1.5}}, "states_at_the_fermi_level_per_eV_per_atom": 0.73, "mean_states_per_eV_per_atom_in_ranges_from_the_fermi_level": {"−1.5 to 0 eV": 1.3, "−0.3 to 0 eV": 1.3, "0 to 0.3 eV": 0.55, "0 to 1.5 eV": 0.58}, "shares_at_the_fermi_level_percent": {"Co 3d": 81, "P 3p": 9, "Ca 3d": 3, "the rest": 7}, "states_at_the_fermi_level_per_eV_per_atom_of_its_element": {"Ca 3d": 0.16, "Co 3d": 1.04, "P 3p": 0.22}}, "structure": {"cell": {"a": 7.038, "c": 3.574}, "sites": [["Ca", "2a", 0, 0, 0], ["Co", "8i", 0.1584, 0.5795, 0], ["P", "4f", 0.2759, 0.2759, 0]], "relaxed_in": "r²SCAN", "starting_structure": "a calculated one from the Alexandria database"}, "ground_state": {"method": "r²SCAN", "program": "our DFT code", "energy_above_hull_meV_per_atom": 94, "magnetic_order": "antiferromagnetic", "kind_of_order_is_decided_in_this_method": false}, "notes_on_the_results": {"notes": ["Within 1.5 eV of the Fermi level the density of states, per eV and atom and averaged over about 0.1 eV, is highest (1.67) at −0.85 eV. Within 1.5 eV of the Fermi level it is lowest (0.33) at +0.45 eV.", "The remaining notes are on the crystal's structure and ground state.", "The magnetic order is undecided, since the lowest states are too close to rank with confidence."]}, "run_times": {"this_property": ["Our DFT code, r²SCAN single point with density of states, 2 runs (14 atoms, 250 k-points, 1,800-point k-mesh for the density of states, spin-polarised): 74 to 80 s each on 16 vCPUs (AMD EPYC).", "Of these, the runs added for the analysis of the shells (methods run: r²SCAN) used 21 vCPU-minutes.", "Of these, the runs added for the analysis of the Fermi level (methods run: r²SCAN) used 20 vCPU-minutes.", "A calculation may also rest on runs that weren't added for it."]}}